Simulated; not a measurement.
{"series": "Guests put into the same voids of amorphous W₂C, in which only the guest changes", "guest": "Ir", "host": "amorphous W₂C", "what": "One extra Ir atom, put in turn into each cell's roomiest void and the roomiest that lies 4.5 Å or more from that, and the lowest way that was found out of the place in which it comes to rest. That can be the site of a host atom, which it has pushed away. These are single hops, often uphill or with neighbours moving too, and not a path across the film.", "method": "Plane-wave PAW DFT in our DFT code, in neutral cells at the host's own lattice, with a Gaussian smearing of 0.1 eV and no vibrational terms. r²SCAN relaxed the atoms to about 0.025 eV/Å, and ran climbing-image elastic bands to 0.06, at the one k-point (¼, ¼, ¼) and without the program's default test that a top has only one unstable direction. Its energies are single points with a search for lower electronic states, on a shifted 2×2×2 mesh, with a smooth cutoff centred on 570 eV, and are extrapolated to no smearing. PBEsol and RPBE have the same structures, scaled to the host's volume in that functional, with no relaxation or search of their own, so a very low barrier can come out negative. They start from r²SCAN's state, or for a foreign guest from V to Ni afresh, with a moment on it.", "search": "The learned potential PET-MAD-S 1.6 let the guest fall, up to six times, to any lower state that it found within 2 Å or behind a barrier under 0.3 eV. It then pulled it in up to 16 directions until it rested in a well 2 Å or more away, and relaxed up to six of those paths. r²SCAN ran up to four of the lowest. From r²SCAN's start, another learned potential then made bands to up to 32 points around the guest, and r²SCAN ran up to three of the lowest. Where r²SCAN met a lower start, both searches proposed again from there, for up to six rounds in all. r²SCAN's lowest band from the last start that moves the guest 1.8 Å or more is given, with any that ends in a well preferred. In 1 of the voids a like guest's result pointed to a much lower path or site, so its path, or its whole structure with this guest in its place, was tried too, with more rounds from any lower start. ", "definitions": "The solution energy is the cell's with the guest, less the host's and that of an atom of the guest's element. Where the host relaxed to a lower state once the guest was taken out, that state is the reference (host_settled_by_eV). The barrier is the path's top over its start, and the top over the element is the sum of those two. Any settling of the glass along the path counts in its top and end. An element's reference is its crystal, relaxed in each functional: face-centred cubic Ir. A rate is (kT/h) exp(−barrier/kT), with that prefactor assumed, for a guest that is already at the start. It ignores the hop back, and so is no rate of diffusion. Neighbours lie within 0.45 Å of the sum of the two covalent radii. Charges and volumes are Bader's, and are null where the program warned of unstable basins at or beside the guest, and for Be, whose charges proved erratic. Moments are Hirshfeld's, and in a host that is otherwise no magnet a small one on the cell alone may be an artefact. atoms_near lists those within 3.6 Å of the guest, by their x, y and z from it in Å. band is at the one k-point, and gives each image's distance of the guest from its start in Å, and its energy in eV. Of the other bands, an unfinished one was usually stopped as too high, so its top is no saddle, and one to no well ends under 0.05 eV below its top. band's_warnings are the program's own codes. estimated_change_at_a_relaxed_volume_eV comes from the pressures and the bulk modulus, and isn't included in any value.", "lab_check": "This missed its check. It rests on three loose measurements of Cu's activation energy, with a mark of 25% on average. The last probably includes the energy of solution, and our mean top over the element is 58% under it. We found no value that we could use for amorphous Ta–N, Ta–Si–N, Ti–Si–N, W–N or a carbide. In 32 scored cases in metallic glasses the same barrier was on average 53% off, and too low in all. So these single hops' barriers and rates shouldn't be taken for those of long-range diffusion. No solution energy was checked.", "known_errors": "Sites differ, so in nitrides and carbides a case's mean solution energy has a standard error of about 0.24 eV (34% of its typical size), and its mean barrier one of 0.23 eV (18%). In other hosts those are 0.16 eV (26%) and 0.18 eV (16%). A missed path leaves a barrier too high, and a missed site leaves a solution energy too high and usually its barrier too low. A settling of the glass that no run exposed counts as binding, and leaves a solution energy too low. The later rounds of the search lowered the first round's top by over 0.1 eV in 161 of 791 voids. In 5% of hops the motion across the top is chiefly the host's, so the barrier of the guest's own step may differ. In 15 cases, a search twice as hard from another seed moved 90 solution energies by a mean of 0.24 eV (31% of their mean size): 22 down and 14 up by over 0.1 eV, and at worst by 2.0. It moved 88 barriers by a mean of 0.29 eV (22% of their mean size): 22 down and 24 up by over 0.1 eV, and at worst by 2.5. It moved those 15 cases' mean barriers by a mean of 0.16 eV (12% of their mean size). Going from the one k-point to the mesh moved 1309 barriers of voids and vacancies by a mean of 0.05 eV (5% of their mean size), and a 3×3×3 mesh then moved 16 voids' barriers by a mean of 0.02 eV (1% of their mean size). VASP's r²SCAN, on the same structures, differed from 23 barriers by a mean of 0.005 eV (0.5% of their mean size). The test of a top's order left 13 voids' barriers unchanged, 12 of them in metallic glasses. Three more, in trial cells of nitrides, gave no comparison, as the repeat found a lower start. No larger cell was tried.", "the_host": {"cells": "3 periodic cells with no surface, chosen from four or five for a low energy and no strong Bragg peak, though so small a cell can be partly ordered or demixed. Learned potentials quenched them from the melt (NEP89, under 1 GPa, at about 200 and 800 K/ps). The learned PET-MAD-S 1.6 annealed each briefly and kept whichever of 510 or more local disturbances, swaps of unlike atoms among them, lowered it, and r²SCAN relaxed it to about zero stress. Such a glass can still settle further, and a deposited film can be more porous, less pure or crystalline.", "atoms_in_a_cell": {"C": 36, "W": 72}, "in_r²SCAN_without_spin": {"density_g_cm3": 16.52, "one_cell's_rough_bulk_modulus_GPa": 310, "states_at_the_Fermi_level_per_eV_and_atom": 0.44, "mean_Bader_charges_e": {"C": -1.6, "W": 0.8}}}, "over_the_voids": {"solution_energy_eV": {"count": 6, "mean": {"PBEsol": 0.42, "RPBE": 0.52}, "r²SCAN's_range": [-0.35], "r²SCAN's_standard_error": 0.31, "methods'_agreement_beyond_0.05_eV": {"on_each_member's_sign": {"agree": 6, "disagree": 0}, "on_each_pair's_order": {"agree": 15, "disagree": 0}}}, "barrier_eV": {"count": 6, "mean": {"r²SCAN": 1.86, "PBEsol": 1.86, "RPBE": 1.77}, "r²SCAN's_range": [1.07, 2.68], "methods'_agreement_beyond_0.05_eV": {"on_each_member's_sign": {"agree": 6, "disagree": 0}, "on_each_pair's_order": {"agree": 13, "disagree": 0, "too_close_to_tell": 2}}}, "top_over_the_element_eV": {"count": 6, "mean": {"r²SCAN": 2.36, "PBEsol": 2.27, "RPBE": 2.29}, "r²SCAN's_range": [1.51], "r²SCAN's_standard_error": 0.19, "methods'_agreement_beyond_0.05_eV": {"on_each_member's_sign": {"agree": 6, "disagree": 0}, "on_each_pair's_order": {"agree": 13, "disagree": 1, "too_close_to_tell": 1}}}}, "voids": [{"cell": 1, "doubts": ["Some of these results are doubtful; see the notes after them."], "barrier_eV": {"PBEsol": 1.52, "RPBE": 1.35}, "end_over_start_eV": {"PBEsol": 0.72, "RPBE": 0.71}, "log10_of_the_hop's_rate_per_s": {"100 °C": {"r²SCAN": -5.6, "PBEsol": -7.6, "RPBE": -5.4, "spread": 2.2}, "400 °C": {"r²SCAN": 2.9, "PBEsol": 1.8, "RPBE": 3.0, "spread": 1.2}}, "host_settled_by_eV": {"r²SCAN": 0.61}, "in_r²SCAN": {"start's_distance_from_the_void_Å": 0.6, "at_the_start": {"neighbours": {"C": {"count": 2, "shortest_Å": 2.12, "mean_Å": 2.14}, "W": {"count": 8, "shortest_Å": 2.5, "mean_Å": 2.76}}, "charge_e": -0.59, "volume_Å³": 16.7, "moment_μB": 0.0}, "host_atoms_displaced_over_1_Å_at_the_start": {"C": 1}, "rise_in_the_cell's_pressure_on_insertion_GPa": 2.72, "estimated_change_at_a_relaxed_volume_eV": {"solution_energy": -0.09, "barrier": -0.07}, "at_the_top": {"neighbours": {"C": {"count": 1, "shortest_Å": 2.27, "mean_Å": 2.27}, "W": {"count": 9, "shortest_Å": 2.46, "mean_Å": 2.8}}, "charge_e": -1.1, "volume_Å³": 18.2, "moment_μB": 0.0}, "moving_most_across_the_top": "the guest", "at_the_end": {"neighbours": {"C": {"count": 1, "shortest_Å": 2.23, "mean_Å": 2.23}, "W": {"count": 8, "shortest_Å": 2.47, "mean_Å": 2.76}}, "charge_e": -0.82, "volume_Å³": 18.1, "moment_μB": 0.0}, "jump_Å": 2.46, "neighbours_left_behind": 4, "other_atoms_that_moved_over_1_Å": ["W 1.7", "C 1.6", "C 1.0"], "band": [[0.0, 0.0], [0.5, 0.0], [0.5, -0.04], [0.5, 0.25], [0.9, 0.13], [0.9, 0.08], [0.9, 0.68], [1.5, 1.41], [2.1, 1.21], [2.4, 0.79], [2.5, 0.76]], "band's_warnings": ["neb_end_point"], "other_bands'_tops_eV": ["1.46", "1.51", "1.82 (unfinished)", "2.68 (unfinished)", "2.80 (unfinished)"], "moved_with_spin": false, "rise_in_the_cell's_pressure_from_start_to_top_GPa": 0.86}, "notes_on_the_results": {"doubts": ["The host settled by 0.6 eV around this guest, so its cell is no longer quite the one that other guests met."]}}, {"cell": 1, "doubts": ["Some of these results are doubtful; see the notes after them."], "solution_energy_eV": {"r²SCAN": 1.3, "PBEsol": 1.01, "RPBE": 1.21}, "barrier_eV": {"RPBE": 1.1}, "top_over_the_element_eV": {"PBEsol": 2.38, "RPBE": 2.32}, "end_over_start_eV": {"PBEsol": 1.33, "RPBE": 1.0}, "log10_of_the_hop's_rate_per_s": {"100 °C": {"r²SCAN": -2.9, "PBEsol": -5.6, "RPBE": -2.0, "spread": 3.6}, "400 °C": {"r²SCAN": 4.4, "PBEsol": 2.9, "RPBE": 4.9, "spread": 2.0}}, "host_settled_by_eV": {"r²SCAN": 0.71}, "in_r²SCAN": {"start's_distance_from_the_void_Å": 1.1, "at_the_start": {"neighbours": {"C": {"count": 2, "shortest_Å": 2.15, "mean_Å": 2.16}, "W": {"count": 10, "shortest_Å": 2.51, "mean_Å": 2.79}}, "charge_e": -0.84, "volume_Å³": 16.7, "moment_μB": 0.0}, "host_atoms_displaced_over_1_Å_at_the_start": {}, "rise_in_the_cell's_pressure_on_insertion_GPa": 2.16, "estimated_change_at_a_relaxed_volume_eV": {"solution_energy": -0.08, "barrier": -0.14}, "at_the_top": {"neighbours": {"C": {"count": 4, "shortest_Å": 2.09, "mean_Å": 2.22}, "W": {"count": 10, "shortest_Å": 2.69, "mean_Å": 3.02}}, "charge_e": -0.09, "volume_Å³": 16.2, "moment_μB": 0.0, "atoms_near": "C 1.85 0.88 0.38; C -1.63 -1.13 -0.97; C 1.06 -2.01 -0.21; C -1.71 0.11 1.55; W 2.35 -0.43 -1.22; W -1.96 1.84 0.52; W 0.76 2.44 1.22; W -1.00 -2.64 0.23; W 0.08 -2.00 -2.10; W -1.83 0.41 -2.29; W 1.19 -2.10 1.96; W -0.36 2.53 -1.94; W -0.72 1.02 3.21; C -0.57 3.42 -0.12; W 2.52 0.41 2.35; W -3.38 -0.81 0.43; W 1.10 0.28 -3.38"}, "moving_most_across_the_top": "the guest", "at_the_end": {"neighbours": {"C": {"count": 3, "shortest_Å": 2.04, "mean_Å": 2.13}, "W": {"count": 8, "shortest_Å": 2.62, "mean_Å": 2.83}}, "charge_e": -0.21, "volume_Å³": 16.4, "moment_μB": 0.0}, "jump_Å": 2.62, "neighbours_left_behind": 7, "other_atoms_that_moved_over_1_Å": ["W 2.3", "C 1.1", "W 1.0", "C 1.0"], "band": [[0.0, 0.0], [0.1, 0.29], [0.2, 0.4], [0.7, 0.66], [1.0, 0.87], [1.3, 0.99], [1.4, 1.02], [1.5, 1.14], [1.6, 1.2], [2.0], [2.6, 1.09]], "other_bands'_tops_eV": ["1.46 (unfinished)", "1.51 (unfinished)", "1.98 (unfinished)", "2.13 (unfinished)", "3.46 (unfinished)"], "moved_with_spin": false, "rise_in_the_cell's_pressure_from_start_to_top_GPa": 1.58}, "notes_on_the_results": {"doubts": ["The host settled by 0.7 eV around this guest, so its cell is no longer quite the one that other guests met."]}}, {"cell": 2, "barrier_eV": {"PBEsol": 2.3, "RPBE": 2.28}, "end_over_start_eV": {"PBEsol": 1.24, "RPBE": 1.22}, "log10_of_the_hop's_rate_per_s": {"100 °C": {"r²SCAN": -19.5, "PBEsol": -18.1, "RPBE": -17.9, "spread": 1.6}, "400 °C": {"r²SCAN": -4.8, "PBEsol": -4.1, "RPBE": -3.9, "spread": 0.9}}, "in_r²SCAN": {"start's_distance_from_the_void_Å": 1.3, "at_the_start": {"neighbours": {"C": {"count": 2, "shortest_Å": 2.03, "mean_Å": 2.1}, "W": {"count": 10, "shortest_Å": 2.54, "mean_Å": 2.9}}, "charge_e": -0.63, "volume_Å³": 16.7, "moment_μB": 0.0}, "host_atoms_displaced_over_1_Å_at_the_start": {"C": 1, "W": 1}, "rise_in_the_cell's_pressure_on_insertion_GPa": 2.28, "estimated_change_at_a_relaxed_volume_eV": {"solution_energy": -0.07, "barrier": 0.0}, "at_the_top": {"neighbours": {"C": {"count": 2, "shortest_Å": 2.03, "mean_Å": 2.12}, "W": {"count": 8, "shortest_Å": 2.54, "mean_Å": 2.74}}, "charge_e": -0.66, "volume_Å³": 16.7, "moment_μB": 0.0, "atoms_near": "C -0.66 -1.68 -0.91; C 2.00 -0.94 -0.09; W -0.84 1.55 -1.83; W -1.04 1.97 1.21; W 0.73 -2.40 0.63; W 1.42 2.24 -0.52; W 2.15 0.07 1.69; W -2.66 -0.42 -0.75; W -1.78 -1.60 1.79; W 1.40 -1.76 -1.98; C -1.63 0.50 2.54; C 1.69 2.08 1.64; C -0.47 0.26 -3.43; W 3.37 0.19 -1.11; W -1.43 -1.65 -2.83"}, "moving_most_across_the_top": "C, 4.4 Å from the guest", "at_the_end": {"neighbours": {"C": {"count": 2, "shortest_Å": 2.0, "mean_Å": 2.17}, "W": {"count": 9, "shortest_Å": 2.54, "mean_Å": 2.81}}, "charge_e": -0.68, "volume_Å³": 16.4, "moment_μB": 0.0}, "jump_Å": 2.8, "neighbours_left_behind": 6, "other_atoms_that_moved_over_1_Å": ["W 2.0", "W 1.7", "W 1.5", "C 1.0"], "band": [[0.0, 0.0], [0.4, 0.65], [0.7, 0.67], [1.2, 0.44], [1.1, 1.32], [1.4, 1.89], [1.7, 1.81], [1.8, 2.27], [2.1, 2.26], [2.6, 1.21], [2.8, 1.1]], "other_bands'_tops_eV": ["1.70 (to no well)", "3.58 (unfinished)", "3.71 (unfinished)"], "proposed_paths_that_gave_no_band": 1, "moved_with_spin": false, "rise_in_the_cell's_pressure_from_start_to_top_GPa": 0.06}}, {"cell": 2, "solution_energy_eV": {"r²SCAN": -0.35, "PBEsol": -0.44, "RPBE": -0.29}, "barrier_eV": {"r²SCAN": 2.68, "PBEsol": 2.52, "RPBE": 2.57}, "top_over_the_element_eV": {"r²SCAN": 2.33, "PBEsol": 2.08, "RPBE": 2.28}, "end_over_start_eV": {"r²SCAN": 2.09, "PBEsol": 2.02, "RPBE": 2.04}, "log10_of_the_hop's_rate_per_s": {"100 °C": {"r²SCAN": -23.3, "PBEsol": -21.2, "RPBE": -21.8, "spread": 2.1}, "400 °C": {"r²SCAN": -6.9, "PBEsol": -5.8, "RPBE": -6.1, "spread": 1.1}}, "in_r²SCAN": {"start's_distance_from_the_void_Å": 0.5, "at_the_start": {"neighbours": {"C": {"count": 2, "shortest_Å": 2.06, "mean_Å": 2.11}, "W": {"count": 8, "shortest_Å": 2.59, "mean_Å": 2.7}}, "charge_e": -0.65, "volume_Å³": 16.2, "moment_μB": 0.0}, "host_atoms_displaced_over_1_Å_at_the_start": {"C": 2}, "rise_in_the_cell's_pressure_on_insertion_GPa": 2.53, "estimated_change_at_a_relaxed_volume_eV": {"solution_energy": -0.08, "barrier": 0.0}, "at_the_top": {"neighbours": {"C": {"count": 3, "shortest_Å": 2.11, "mean_Å": 2.13}, "W": {"count": 9, "shortest_Å": 2.66, "mean_Å": 2.94}}, "charge_e": -0.17, "volume_Å³": 16.2, "moment_μB": 0.0}, "moving_most_across_the_top": "W, 2.7 Å from the guest", "at_the_end": {"neighbours": {"C": {"count": 4, "shortest_Å": 2.14, "mean_Å": 2.24}, "W": {"count": 9, "shortest_Å": 2.69, "mean_Å": 2.93}}, "charge_e": -0.17, "volume_Å³": 16.3, "moment_μB": 0.0}, "jump_Å": 2.55, "neighbours_left_behind": 5, "other_atoms_that_moved_over_1_Å": ["W 2.7"], "band": [[0.0, 0.0], [0.1, 0.23], [0.4, 1.01], [0.8, 1.47], [1.2, 1.22], [1.4, 1.64], [1.8, 2.34], [2.2, 2.82], [2.5, 2.34], [2.5, 1.99], [2.5, 2.09]], "band's_warnings": ["neb_end_point"], "other_bands'_tops_eV": ["2.89", "2.90", "4.41 (unfinished)", "7.20 (unfinished)"], "proposed_paths_that_gave_no_band": 1, "moved_with_spin": false, "rise_in_the_cell's_pressure_from_start_to_top_GPa": -0.02}}, {"cell": 3, "solution_energy_eV": {"r²SCAN": -0.17, "RPBE": -0.2}, "barrier_eV": {"r²SCAN": 2.49, "PBEsol": 2.5, "RPBE": 2.31}, "top_over_the_element_eV": {"r²SCAN": 2.33, "PBEsol": 2.2, "RPBE": 2.11}, "end_over_start_eV": {"r²SCAN": 1.71, "PBEsol": 1.94, "RPBE": 1.67}, "log10_of_the_hop's_rate_per_s": {"100 °C": {"r²SCAN": -20.8, "PBEsol": -20.9, "RPBE": -18.3, "spread": 2.6}, "400 °C": {"r²SCAN": -5.5, "PBEsol": -5.6, "RPBE": -4.1, "spread": 1.5}}, "in_r²SCAN": {"start's_distance_from_the_void_Å": 0.2, "at_the_start": {"neighbours": {"C": {"count": 2, "shortest_Å": 2.04, "mean_Å": 2.07}, "W": {"count": 9, "shortest_Å": 2.56, "mean_Å": 2.82}}, "charge_e": -0.65, "volume_Å³": 16.5, "moment_μB": 0.0}, "host_atoms_displaced_over_1_Å_at_the_start": {}, "rise_in_the_cell's_pressure_on_insertion_GPa": 3.0, "estimated_change_at_a_relaxed_volume_eV": {"solution_energy": -0.12, "barrier": -0.1}, "at_the_top": {"neighbours": {"C": {"count": 1, "shortest_Å": 2.17, "mean_Å": 2.17}, "W": {"count": 10, "shortest_Å": 2.48, "mean_Å": 2.94}}, "charge_e": -0.69, "volume_Å³": 18.1, "moment_μB": 0.0}, "moving_most_across_the_top": "the guest", "at_the_end": {"neighbours": {"C": {"count": 1, "shortest_Å": 2.56, "mean_Å": 2.56}, "W": {"count": 9, "shortest_Å": 2.43, "mean_Å": 2.8}}, "charge_e": -0.91, "volume_Å³": 18.4, "moment_μB": 0.0}, "jump_Å": 2.72, "neighbours_left_behind": 7, "other_atoms_that_moved_over_1_Å": ["W 1.3", "C 1.2", "W 1.1"], "band": [[0.0, 0.0], [0.1, 0.87], [0.1, 0.39], [0.1, 0.48], [0.1, 0.67], [0.1, 0.9], [0.4, 1.26], [1.4, 2.51], [2.2, 2.05], [2.5, 1.94], [2.7, 1.76]], "other_bands'_tops_eV": ["3.00", "3.00", "3.16 (unfinished)", "3.17 (unfinished)", "3.34 (unfinished)", "3.43 (unfinished)"], "moved_with_spin": false, "rise_in_the_cell's_pressure_from_start_to_top_GPa": 1.07}}, {"cell": 3, "doubts": ["Some of these results are doubtful; see the notes after them."], "solution_energy_eV": {"r²SCAN": 0.44, "PBEsol": 0.66, "RPBE": 0.55}, "barrier_eV": {"r²SCAN": 1.07, "PBEsol": 0.92, "RPBE": 0.98}, "top_over_the_element_eV": {"r²SCAN": 1.51, "PBEsol": 1.58, "RPBE": 1.54}, "end_over_start_eV": {"r²SCAN": 0.54, "RPBE": 0.47}, "log10_of_the_hop's_rate_per_s": {"100 °C": {"r²SCAN": -1.5, "PBEsol": 0.5, "RPBE": -0.4, "spread": 2.0}, "400 °C": {"r²SCAN": 5.2, "PBEsol": 6.3, "RPBE": 5.8, "spread": 1.1}}, "in_r²SCAN": {"start's_distance_from_the_void_Å": 1.5, "at_the_start": {"neighbours": {"C": {"count": 1, "shortest_Å": 2.19, "mean_Å": 2.19}, "W": {"count": 11, "shortest_Å": 2.48, "mean_Å": 2.85}}, "charge_e": -1.0, "volume_Å³": 17.5, "moment_μB": 0.0}, "host_atoms_displaced_over_1_Å_at_the_start": {"C": 1, "W": 4}, "rise_in_the_cell's_pressure_on_insertion_GPa": 3.48, "estimated_change_at_a_relaxed_volume_eV": {"solution_energy": -0.17, "barrier": 0.02}, "at_the_top": {"neighbours": {"C": {"count": 1, "shortest_Å": 2.13, "mean_Å": 2.13}, "W": {"count": 12, "shortest_Å": 2.48, "mean_Å": 2.92}}, "charge_e": -0.94, "volume_Å³": 17.5, "moment_μB": 0.0, "atoms_near": "C 1.57 1.12 0.91; W -1.28 0.52 -2.05; W 1.20 -2.17 0.07; W -0.08 1.82 1.90; W 1.25 2.16 -1.02; W -2.59 0.64 0.48; W -0.75 -2.00 1.92; W 1.67 -0.15 -2.35; W 1.75 -0.45 2.38; W 3.20 0.08 0.09; C -2.75 -1.39 1.09; W -1.13 3.10 -0.28; W -0.38 -2.19 -2.52; C 1.67 -2.20 -1.95; W -2.57 -2.02 -0.90; C -2.06 1.07 2.58"}, "moving_most_across_the_top": "W, 5.1 Å from the guest", "at_the_end": {"neighbours": {"C": {"count": 2, "shortest_Å": 2.01, "mean_Å": 2.11}, "W": {"count": 11, "shortest_Å": 2.64, "mean_Å": 2.91}}, "charge_e": -0.67, "volume_Å³": 17.1, "moment_μB": 0.0}, "jump_Å": 2.49, "neighbours_left_behind": 5, "other_atoms_that_moved_over_1_Å": ["W 2.9", "W 2.5", "W 2.0", "C 1.4", "W 1.1"], "band": [[0.0, 0.0], [0.2, 0.77], [0.2, 1.06], [0.4, 0.72], [1.1, 0.67], [1.6, 0.14], [1.6, 0.05], [1.6, 0.66], [1.9, 0.8], [2.3, 0.77], [2.5, 0.6]], "band's_warnings": ["neb_end_point"], "other_bands'_tops_eV": ["4.41 (unfinished)", "4.74 (unfinished)", "5.22 (unfinished)"], "moved_with_spin": false, "rise_in_the_cell's_pressure_from_start_to_top_GPa": -0.23}, "notes_on_the_results": {"doubts": ["The motion across the top is chiefly that of other atoms, so the barrier of the hopping atom's own step may differ."]}}], "run_times": ["a search for paths on the learned potential PET-MAD-S 1.6 (109 atoms): 5,915 s on 16 vCPUs (AMD EPYC).", "r²SCAN relaxations and elastic bands in our DFT code, for a guest in a void, 15 runs (109 atoms): 44 to 180 s each on one H200.", "searches for saddles and their ends with a learned potential, and not DFT, 6 runs (109 atoms): 59 to 142 s each on one shared H100.", "a search for paths on the learned potential PET-MAD-S 1.6, 3 runs (109 atoms): 1,986 to 2,886 s each on 4 vCPUs (AMD EPYC).", "searches for lower electronic states, and single points in r²SCAN, PBEsol and RPBE, in our DFT code, 7 runs (108 to 109 atoms): 35 to 103 s each on one H200.", "r²SCAN relaxations and elastic bands in our DFT code, for a guest in a void (109 atoms): 44 s on one H100.", "searches for lower electronic states, and single points in r²SCAN, PBEsol and RPBE, in our DFT code (109 atoms): 82 s on one H100.", "r²SCAN relaxation of an element's crystal in our DFT code (1 atoms): 9 s on 8 vCPUs (AMD EPYC).", "PBEsol relaxation of an element's crystal in our DFT code (1 atoms): 7 s on 8 vCPUs (AMD EPYC).", "RPBE relaxation of an element's crystal in our DFT code (1 atoms): 7 s on 8 vCPUs (AMD EPYC).", "searches for lower electronic states, and single points in r²SCAN, PBEsol and RPBE, in our DFT code, 3 runs (108 atoms): 739 to 1,475 s each on 16 vCPUs (AMD EPYC, Intel Xeon)."]}